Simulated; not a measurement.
{"formula": "RbMnBr3", "space_group": "P6_3/mmc", "property": "magnetic ordering temperature, exchange couplings and magnons", "method": {"name": "r²SCAN+U+rVV10 (U = 1.7 eV on Mn) fit to collinear orders' energies, with a classical Monte Carlo", "program": "The DFT code and UppASD 6.0.2", "known_error": "On oxides and fluorides with a U it was mostly too low, and came within a quarter of the measured ordering temperature for 7 of 9 in our first test but only 1 of 11 in a second, where it gave 0.1 to 2 times the measured one, and it was far too high for a ferromagnetic iodide."}, "notes": ["These values belong to the calculated collinear order, which may well not be the real one, and another order would have others.", "The couplings are from the energies of collinear orders, with the relaxed crystal held. 10 runs were made, in cells of up to 20 atoms. The k-meshes have 18 to 36 points.", "The Curie–Weiss temperature is much rougher than an ordering temperature, and can have the wrong sign where couplings compete.", "A coupling's neighbours are the number of such pairs that an atom of its first site has, on average.", "With the same couplings, quantum spins S would have mean-field and Curie–Weiss temperatures (S + 1)/S times as large as these classical ones.", "With a U the couplings and magnons may still be too strong. Classical spins order too low, which can hide that in the temperature.", "The remaining notes are on the crystal's structure and ground state.", "In our tests on five chlorides and bromides, the gap in r²SCAN with a U was up to 1.5 eV too narrow.", "r²SCAN+U+rVV10 can choose the wrong magnetic order, or give one to a crystal that really has none."], "caution": "Some of these results are doubtful; see the notes after them.", "values": {"neel_temperature_K": null, "mean_field_temperature_K": null, "curie_weiss_temperature_K": -117, "model_keeps_the_order": null, "magnon_bandwidth_meV": null, "mean_spins_with_what_they_induce_μB": {"Mn": 5.0}, "chief_couplings": [{"pair": "Mn–Mn", "distance_Å": 3.2, "neighbours": 2, "spins": "opposed", "J_meV": -13.9}, {"pair": "Mn–Mn", "distance_Å": 7.43, "neighbours": 6, "spins": "67% opposed", "J_meV": -0.44}]}, "structure": {"cell": {"a": 7.427, "c": 6.399}, "sites": [["Rb", "2c", "1/3", "2/3", 0.25], ["Mn", "2a", 0, 0, 0], ["Br", "6h", 0.8331, 0.6662, 0.25]], "relaxed_in": "r²SCAN+U+rVV10 (U = 1.7 eV on Mn)", "starting_structure": "a calculated one from the Materials Project"}, "ground_state": {"method": "r²SCAN+U+rVV10", "program": "dft", "energy_above_hull_meV_per_atom": 0, "magnetic_order": "antiferromagnetic"}, "notes_on_the_results": {"notes": ["They are fitted to E = −Σ J e·e over pairs of unit vectors, so a positive J favours parallel spins. There are 3 couplings, out to 7.4 Å, which take in those of longer bonds. Of the couplings, 1 is too small to tell from none, and taken as none. The fit misses the energies by 0.50 meV per spin, where those energies span 29 meV per spin. So large a misfit could hide weak couplings that matter, so the results are rough.", "All of one atom's couplings add up to: Mn +28.6 meV. In such a sum each counts as positive where it favours this order. In the model, parallel spins lie 29 meV per spin above this order, with the structure held.", "Cooled in UppASD, the model ends in a spiral or canted state, 0.22 meV per spin below this order. That gain is 1.5% of the cooled state's energy. In that state the Mn–Mn pairs at 7.43 Å that are parallel in this order have a mean cosine of −0.50, and the Mn–Mn pairs at 7.43 Å that are opposed in this order have a mean cosine of −0.50. The gain is under twice what the fit misses its own energies by, so it doesn't show which state is really lower.", "In a classical Monte Carlo (UppASD) the cooled state orders at 27 K, against 112 K in mean field. Since that state isn't the collinear order that was calculated, neither of its temperatures is given as a value."]}, "run_times": {"this_property": ["r²SCAN+U+rVV10 single point, 8 runs (spin-polarised): from 10 s (10 atoms, 36 k-points) to 22 s (20 atoms, 18 k-points) on 4 vCPUs (AMD EPYC), summing to 2.3 min.", "r²SCAN+U+rVV10 single point, 2 runs (20 atoms, 3×3×3 k-mesh, spin-polarised): 9 to 12 s each on 16 vCPUs (AMD EPYC).", "UppASD, classical Heisenberg Monte Carlo temperature scan with the model's ground state (4 spins and 16 couplings per cell, supercells of some thousands of spins): 22 s on 16 vCPUs (Intel Xeon).", "Together these used 21 vCPU-minutes."]}}